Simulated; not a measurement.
{"formula": "CaCu3MnRu3O12", "space_group": "R-3", "property": "plasma frequency and Fermi velocity", "method": {"name": "r²SCAN+U (U = 3 eV on Cu and 1.7 eV on Mn)", "program": "The DFT code and BoltzTraP2 26.3.1", "known_error": "In our tests on 28 metals, its plasma frequencies missed the measured ones by 13% in the median and were mostly too high, most of all in the magnets Fe and FeSn, at 1.7 and 2.6 times the measured."}, "notes": ["BoltzTraP2 interpolated the bands from 1342 irreducible k-points. The sums over the Fermi surface are at 300 K, without spin–orbit coupling. The plasma frequency is Drude's, unscreened. All electrons are taken to have one mean free path λ, which isn't calculated. Correlations that make electrons heavier are left out.", "These figures depend on the U, and this method can leave a real Mott insulator metallic.", "These are the figures of the magnetic order that is given, and can change much with that order.", "The remaining notes are on the crystal's structure and ground state.", "r²SCAN+U can choose the wrong magnetic order, or give one to a crystal that really has none."], "caution": "The crystal's structure or ground state is in some doubt; see the notes after the results.", "values": {"plasma_frequency_eV": 1.35, "rms_fermi_velocity_1e5_m_per_s": 1.47, "resistivity_times_mean_free_path_1e-16_ohm_m2": 45.0, "lowest_plasma_frequency_eV": 1.32, "highest_plasma_frequency_eV": 1.41, "resistivity_times_mean_free_path_along_best_axis_1e-16_ohm_m2": 42.3, "resistivity_times_mean_free_path_along_worst_axis_1e-16_ohm_m2": 46.5, "spin_polarisation_of_current_percent": 100}, "structure": {"cell": {"a": 10.486, "c": 6.442}, "sites": [["Ca", "3a", 0, 0, 0], ["Cu", "9e", 0.5, 0, 0], ["Mn", "3b", 0, 0, 0.5], ["Ru", "9d", 0.5, 0, 0.5], ["O", "18f", 0.0165, 0.1643, 0.6818], ["O", "18f", 0.0442, 0.2611, 0.0874]], "relaxed_in": "r²SCAN+U (U = 3 eV on Cu and 1.7 eV on Mn)", "starting_structure": "a calculated one from the Materials Project"}, "ground_state": {"method": "r²SCAN+U", "program": "dft", "energy_above_hull_meV_per_atom": 17, "magnetic_order": "ferrimagnetic", "kind_of_order_is_decided_in_this_method": false}, "notes_on_the_results": {"notes": ["The plasma frequency is 1.32 eV in the ab plane and 1.41 along c, with a root mean square of 1.35.", "The resistivity times λ is 46.5 × 10⁻¹⁶ Ω m² in the ab plane and 42.3 along c, with a harmonic mean of 45.0.", "The mean plasma frequency is 1.35 eV for the spin of the positive moments and 0.00 eV for the spin of the negative moments, which add in squares. In these sums the two spins have 0.33 and 0.00 states per eV and atom. With one relaxation time, the current's spin polarisation is 100%, in favour of the spin of the positive moments.", "The remaining notes are on the crystal's structure and ground state.", "The crystal comes out as a metal with its U, which suits insulators: a U favours moments, and an order of charges or orbitals that would open a gap can be missed.", "The ground state leaves out spin–orbit coupling, which is strong on Ru, and can change or remove the moments, and with them the order and any gap."]}, "run_times": {"this_property": ["r²SCAN+U single point with band energies, 9 runs (20 atoms, 8×8×8 k-mesh, spin-polarised): from 39 s (bands at 447 k-points) to 3.0 min (bands at 448 k-points) on 16 vCPUs, summing to 15 min.", "BoltzTraP2, band interpolation and Boltzmann transport, 4 runs (20 atoms, 7 bands): from 4 s (499 irreducible k-points) to 9 s (1,342 irreducible k-points) on 4 vCPUs, summing to 23 s.", "Together these used 4.0 vCPU-hours."]}}